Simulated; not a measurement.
{"material": "Pm-3m YMg(110) on Fd-3m PrMg₂(110)", "family": "joints between two conductors", "design": {"substrate": "PrMg2", "film": "YMg", "fit": 1}, "method": "One abrupt interface between two stoichiometric slabs in vacuum, at 0 K, with the film strained to the substrate. Indices are on the axes of each space group's standard setting. Each crystal was relaxed beforehand in r²SCAN+rVV10 in VASP. The learned potential PET-MAD ranked its faces and endings, and with D3 chose the arrangement, and but for magnetic metals and some other magnets set the film's thinning and inner displacements and each slab's far face, which DFT holds as they are. r²SCAN+rVV10 in our DFT code (PAW, 480 eV, dipole correction) relaxed up to 6 Å on each side of the interface, and the same atoms of each slab alone, for up to three pairs of endings. The values are those of the pair with the highest work of separation less the cost of its two cuts, which is the potential's less what the bare slabs gain in DFT.", "check_against_measurements": {"summary": "The works were compared with published values for 30 pairs. The 6 pairs of solid elements, whose values rest on estimated surface energies, were 0.27 J/m² off (root mean square), but the 24 of a metal on a carbide, nitride or boride, mostly measured as liquid drops and then raised by 28% (the median by which the solid metals' calculated surface energies exceed their liquids' measured surface tensions), were 1.3 J/m² too high on average, and their differences hardly beat predicting none (1.15 against 1.26 J/m²). The work functions of 41 faces, nearly all of elements, were 0.31 eV off, and 0.11 eV too low on average. Works between other compounds, and the distance, are unchecked. About a fifth of the library was added after this comparison: most of its magnets, ordered alloys and semimetals, every crystal of over 24 atoms, and those with Pr, Nd or a noble gas.", "properties": {"work of separation": {"bar": "missed, with an error in a change of 1.18 J/m², against a bar of 0.45 and 1.44 for predicting no change", "least_change_taken_as_resolved": "1.45 J/m²"}, "contact potential": {"bar": "missed, with an error in a change of 0.41 eV, against a bar of 0.30 and 0.82 for predicting no change", "least_change_taken_as_resolved": "0.45 eV"}}}, "warnings": ["The 4f electrons of Pr are held in the core, as for a trivalent atom, by pslibrary's PAW files with an added f projector that was set by agreement with VASP.", "Nothing tests how far the two crystals would react in time, or whether this interface could be grown. Other faces, endings or oxygen contents can give very different values."], "substrate": {"formula": "PrMg2", "space_group": "Fd-3m", "lattice_lengths_A": [8.689, 8.689, 8.689], "face": "(110)", "cells_in_the_ending": 1, "outer_planes_before_relaxing": "Pr₂Mg₂, Mg₂ at 1.5 Å", "on_the_relaxed_bare_face": "each element's outermost atom lies at a depth of 0.0 Å for Mg and 0.1 Å for Pr", "bare_work_function_eV": 3.24}, "film": {"formula": "YMg", "space_group": "Pm-3m", "lattice_lengths_A": [3.802, 3.802, 3.802], "face": "(110)", "cells_in_the_ending": 1, "outer_planes_before_relaxing": "YMg, YMg at 2.7 Å", "on_the_relaxed_bare_face": "each element's outermost atom lies at a depth of 0.0 Å for Mg and 0.2 Å for Y", "note": "The lattice lengths are the unstrained crystal's, and the bare levels the strained film's.", "bare_work_function_eV": 3.8}, "fit": "8 cells of YMg(110) on 3 of PrMg₂(110), with [1-10] along [1-1-2], in 160.2 Å² and 152 atoms; the film is strained by −1.1% and −1.1% in the plane and +0.5% along its normal", "values": {"work_of_separation_J_per_m2": 1.78, "shortest_distance_across_A": 3.03, "contact_potential_eV": 0.56}, "standard_errors": {"work_of_separation_J_per_m2": 0.04, "contact_potential_eV": 0.2, "shortest_distance_across_A": 0.09}, "definitions": {"work_of_separation_J_per_m2": "The energy to part the interface into two relaxed slabs, with the film still strained.", "shortest_distance_across_A": "The shortest distance between an atom of the substrate and one of the film.", "contact_potential_eV": "The film's work function less the substrate's, on the bare faces that join.", "standard_errors": "Rough allowances for tied endings, a field in a slab, charge in r²SCAN's bands or a semimetal's gap on the k-mesh. They aren't statistical, and leave out the method's own error."}, "search": ["the learned potential PET-MAD, with D3's dispersion, relaxed 30 placings of 3 pairs of endings, and has a work of separation of 1.75 J/m² for this one", "PrMg₂ ends, before relaxing and in one cell of its face, in Pr₂Mg₂, Mg₂ at 1.5 Å", "YMg ends, before relaxing and in one cell of its face, in YMg, YMg at 2.7 Å", "the potential has no spin, and was given La in place of Pr"], "other_endings": ["in the same DFT with PrMg₂ ending in Mg₂, Pr₂Mg₂ at 1.5 Å, which ranks 0.08 J/m² behind: contact potential +0.15 eV and work of separation 1.70 J/m², with a bare work function of 3.65 eV for PrMg₂ and Mg–Mg nearest across (its joined cell's furthest atom, of Mg, moved 0.60 Å)", "in the same DFT with PrMg₂ ending in Mg, Pr₂Mg₂ at 1.5 Å (the cut goes through a plane of Mg₂, and leaves it partly filled, with Mg), which ranks 0.10 J/m² behind: contact potential +0.23 eV and work of separation 1.67 J/m², with a bare work function of 3.57 eV for PrMg₂ and Mg–Mg nearest across (its joined cell's furthest atom, of Mg, moved 1.43 Å; less sure, for a rearranged joined cell)", "another pair of endings ties with the first, in this ranking or in the potential's alone, so its values could have come first"], "bonding": "shortest distance across 3.03 Å (Mg–Mg, the film's atom first); contacts within 1.17 times their covalent radii and 0.7 Å of both atoms' shortest: Mg–Mg 2.5 per nm² at 3.03–3.05 Å, Mg–Pr 5.0 per nm² at 3.16–3.75 Å, Y–Pr 3.7 per nm² at 3.16–3.63 Å, Y–Mg 6.2 per nm² at 3.29–3.79 Å", "structure": {"cell_A": [[6.144, 8.689, 0.0], [-12.288, 8.689, 0.0], [0.0, 0.0, 38.4]], "symbols": "Mg Mg Pr Pr Mg Mg Mg Mg Pr Pr Mg Mg Mg Mg Pr Pr Mg Mg Mg Mg Pr Pr Mg Mg Mg Mg Pr Pr Mg Mg Mg Mg Pr Pr Mg Mg Mg Mg Pr Pr Mg Mg Mg Mg Pr Pr Mg Mg Mg Mg Pr Pr Mg Mg Mg Mg Pr Pr Mg Mg Mg Mg Pr Pr Mg Mg Mg Mg Pr Pr Mg Mg Y Mg Y Mg Y Mg Y Mg Y Mg Y Mg Y Mg Y Mg Y Mg Y Mg Y Mg Y Mg Y Mg Y Mg Y Mg Y Mg Y Mg Y Mg Y Mg Y Mg Y Mg Y Mg Y Mg Y Mg Y Mg Y Mg Y Mg Y Mg Y Mg Y Mg Y Mg Y Mg Y Mg Y Mg Y Mg Y Mg Y Mg Y Mg Y Mg Y Mg", "substrate_atoms": 72, "positions_from_the_learned_potential_A": [[-6.15, 16.43, 7.17], [-3.07, 11.8, 7.17], [-6.14, 10.84, 8.67], [-3.08, 8.7, 8.67], [-1.54, 14.12, 8.63], [-4.61, 14.11, 8.63], [-3.07, 11.92, 10.18], [-6.14, 16.31, 10.19], [-9.22, 6.52, 11.7], [-6.15, 13.03, 11.7], [-4.61, 9.77, 11.72], [-1.54, 9.78, 11.72], [-6.14, 16.3, 13.26], [-3.09, 11.91, 13.28], [-6.16, 10.83, 14.83], [-3.08, 8.64, 14.85], [-1.58, 14.1, 14.72], [-4.64, 14.08, 14.75], [-3.17, 11.88, 16.43], [-6.19, 16.31, 16.35], [-3.22, 15.27, 17.66], [-6.18, 12.91, 17.75], [-4.65, 9.55, 17.89], [-1.54, 9.77, 17.82], [-0.0, 7.74, 7.17], [-9.21, 11.8, 7.17], [0.01, 2.15, 8.67], [-9.23, 8.7, 8.67], [-7.68, 14.12, 8.63], [1.53, 5.42, 8.63], [-9.22, 11.92, 10.18], [-0.0, 7.62, 10.19], [3.07, 6.52, 11.7], [-0.01, 4.34, 11.7], [-10.75, 9.77, 11.72], [-7.68, 9.78, 11.72], [0.02, 7.63, 13.28], [-9.21, 11.95, 13.26], [0.01, 2.22, 14.81], [-9.22, 8.66, 14.81], [-7.67, 14.12, 14.77], [1.57, 5.47, 14.76], [-9.16, 11.93, 16.35], [0.1, 7.67, 16.43], [3.12, 6.65, 17.74], [0.16, 4.26, 17.65], [-10.75, 9.78, 17.82], [-7.71, 9.66, 17.83], [-6.15, 7.74, 7.17], [-3.07, 3.11, 7.17], [0.01, 10.84, 8.67], [3.06, 8.7, 8.67], [-1.54, 5.43, 8.63], [-4.61, 5.42, 8.63], [-3.07, 3.24, 10.18], [-6.14, 7.62, 10.19], [-3.07, 6.52, 11.7], [-0.01, 13.03, 11.7], [1.54, 9.77, 11.72], [-1.54, 1.09, 11.72], [-6.15, 7.6, 13.27], [-3.07, 3.26, 13.27], [0.01, 10.9, 14.85], [3.1, 8.72, 14.83], [-1.48, 5.44, 14.72], [-4.61, 5.43, 14.72], [-3.04, 3.38, 16.42], [-6.18, 7.49, 16.42], [-2.94, 6.64, 17.58], [-0.14, 12.92, 17.6], [1.58, 10.0, 17.89], [-1.51, 1.2, 17.82], [-3.07, 4.4, 31.18], [-3.07, 7.66, 31.23], [-1.53, 6.58, 28.55], [-4.61, 5.49, 28.54], [-3.07, 4.4, 25.85], [-3.07, 7.66, 25.85], [-1.54, 6.59, 23.21], [-4.6, 5.48, 22.94], [-3.12, 4.12, 20.07], [-3.01, 7.73, 20.59], [0.0, 8.75, 31.18], [0.0, 12.0, 31.23], [1.55, 10.92, 28.55], [-1.53, 9.83, 28.54], [0.0, 8.75, 25.85], [0.0, 12.01, 25.85], [1.59, 10.87, 23.15], [-1.54, 9.84, 23.07], [0.07, 8.67, 20.43], [-0.07, 11.93, 20.63], [-6.14, 6.57, 31.18], [-6.14, 9.83, 31.23], [-4.6, 8.75, 28.55], [-7.68, 7.66, 28.54], [-6.14, 6.57, 25.85], [-6.14, 9.83, 25.85], [-4.66, 8.78, 23.14], [-7.64, 7.62, 23.11], [-6.11, 6.8, 20.07], [-6.24, 10.07, 20.42], [-3.07, 10.92, 31.18], [-3.07, 14.18, 31.23], [-1.53, 13.1, 28.55], [-4.61, 12.0, 28.54], [-3.07, 10.92, 25.85], [-3.07, 14.18, 25.85], [-1.52, 13.09, 23.23], [-4.56, 12.0, 23.21], [-3.15, 11.0, 20.37], [-2.91, 14.12, 20.59], [-9.22, 8.75, 31.18], [-9.21, 12.0, 31.23], [-7.67, 10.92, 28.55], [-10.75, 9.83, 28.54], [-9.21, 8.75, 25.85], [-9.21, 12.01, 25.85], [-7.73, 10.96, 23.1], [-10.75, 9.83, 23.3], [-9.31, 8.73, 20.61], [-9.11, 11.99, 19.77], [-6.14, 13.09, 31.18], [-6.14, 16.35, 31.23], [-4.6, 15.27, 28.55], [-7.68, 14.18, 28.54], [-6.14, 13.09, 25.85], [-6.14, 16.35, 25.85], [-4.63, 15.3, 23.15], [-7.69, 14.18, 23.38], [-6.13, 13.28, 20.79], [-6.24, 16.31, 19.78], [0.0, 2.23, 31.18], [0.0, 5.49, 31.23], [1.55, 4.41, 28.55], [-1.53, 3.32, 28.54], [0.0, 2.23, 25.85], [0.0, 5.49, 25.85], [1.55, 4.36, 23.13], [-1.57, 3.35, 23.11], [0.08, 2.22, 20.6], [-0.19, 5.54, 20.54], [3.07, 6.57, 31.18], [3.07, 9.83, 31.23], [4.62, 8.75, 28.55], [1.54, 7.66, 28.54], [3.08, 6.57, 25.85], [3.08, 9.83, 25.85], [4.66, 8.71, 23.11], [1.52, 7.65, 23.22], [3.04, 6.35, 20.78], [3.17, 9.55, 20.43]], "relaxed_positions_A": [[-6.15, 16.43, 7.17], [-3.07, 11.8, 7.17], [-6.14, 10.84, 8.67], [-3.08, 8.7, 8.67], [-1.54, 14.12, 8.63], [-4.61, 14.11, 8.63], [-3.07, 11.92, 10.18], [-6.14, 16.31, 10.19], [-9.22, 6.52, 11.7], [-6.15, 13.03, 11.7], [-4.61, 9.77, 11.72], [-1.54, 9.78, 11.72], [-6.14, 16.29, 13.26], [-3.08, 11.93, 13.27], [-6.18, 10.81, 14.78], [-3.13, 8.72, 14.79], [-1.57, 14.1, 14.74], [-4.63, 14.09, 14.78], [-3.14, 11.89, 16.38], [-6.18, 16.32, 16.35], [-3.2, 15.27, 17.73], [-6.12, 12.89, 17.72], [-4.62, 9.55, 17.9], [-1.54, 9.78, 17.84], [-0.0, 7.74, 7.17], [-9.21, 11.8, 7.17], [0.01, 2.15, 8.67], [-9.23, 8.7, 8.67], [-7.68, 14.12, 8.63], [1.53, 5.42, 8.63], [-9.22, 11.92, 10.18], [-0.0, 7.62, 10.19], [3.07, 6.52, 11.7], [-0.01, 4.34, 11.7], [-10.75, 9.77, 11.72], [-7.68, 9.78, 11.72], [0.0, 7.62, 13.27], [-9.22, 11.95, 13.26], [-0.02, 2.17, 14.78], [-9.19, 8.7, 14.78], [-7.68, 14.12, 14.78], [1.56, 5.46, 14.77], [-9.18, 11.93, 16.35], [0.07, 7.67, 16.37], [3.05, 6.68, 17.71], [0.12, 4.28, 17.72], [-10.75, 9.79, 17.84], [-7.69, 9.69, 17.84], [-6.15, 7.74, 7.17], [-3.07, 3.11, 7.17], [0.01, 10.84, 8.67], [3.06, 8.7, 8.67], [-1.54, 5.43, 8.63], [-4.61, 5.42, 8.63], [-3.07, 3.24, 10.18], [-6.14, 7.62, 10.19], [-3.07, 6.52, 11.7], [-0.01, 13.03, 11.7], [1.54, 9.77, 11.72], [-1.54, 1.09, 11.72], [-6.15, 7.58, 13.26], [-3.07, 3.28, 13.26], [0.06, 10.83, 14.79], [3.11, 8.75, 14.78], [-1.5, 5.45, 14.74], [-4.61, 5.43, 14.74], [-3.05, 3.38, 16.42], [-6.17, 7.49, 16.42], [-2.87, 6.58, 17.68], [-0.19, 12.99, 17.68], [1.55, 10.0, 17.89], [-1.52, 1.18, 17.85], [-3.08, 4.39, 31.26], [-3.08, 7.65, 31.31], [-1.53, 6.57, 28.63], [-4.61, 5.47, 28.62], [-3.07, 4.39, 25.93], [-3.07, 7.65, 25.93], [-1.55, 6.58, 23.27], [-4.61, 5.47, 23.01], [-3.08, 4.17, 20.13], [-3.06, 7.71, 20.65], [-0.01, 8.73, 31.26], [-0.01, 11.99, 31.31], [1.54, 10.91, 28.63], [-1.54, 9.82, 28.62], [-0.0, 8.73, 25.93], [-0.0, 11.99, 25.93], [1.59, 10.84, 23.22], [-1.54, 9.82, 23.16], [0.04, 8.69, 20.51], [-0.02, 11.93, 20.67], [-6.15, 6.56, 31.26], [-6.15, 9.82, 31.31], [-4.61, 8.74, 28.63], [-7.69, 7.65, 28.62], [-6.15, 6.56, 25.93], [-6.15, 9.82, 25.93], [-4.66, 8.79, 23.22], [-7.67, 7.61, 23.16], [-6.14, 6.76, 20.12], [-6.21, 10.02, 20.46], [-3.08, 10.91, 31.26], [-3.08, 14.16, 31.31], [-1.53, 13.08, 28.63], [-4.61, 11.99, 28.62], [-3.07, 10.91, 25.93], [-3.07, 14.16, 25.93], [-1.52, 13.06, 23.28], [-4.56, 12.01, 23.28], [-3.12, 10.96, 20.48], [-2.95, 14.11, 20.66], [-9.22, 8.73, 31.26], [-9.22, 11.99, 31.31], [-7.68, 10.91, 28.63], [-10.76, 9.82, 28.62], [-9.22, 8.73, 25.93], [-9.22, 11.99, 25.93], [-7.73, 10.95, 23.17], [-10.76, 9.82, 23.35], [-9.3, 8.77, 20.63], [-9.15, 12.05, 19.72], [-6.15, 13.08, 31.26], [-6.15, 16.34, 31.31], [-4.61, 15.25, 28.63], [-7.69, 14.16, 28.62], [-6.15, 13.08, 25.93], [-6.15, 16.34, 25.93], [-4.65, 15.3, 23.17], [-7.69, 14.16, 23.44], [-6.16, 13.2, 20.87], [-6.21, 16.26, 19.73], [-0.01, 2.22, 31.26], [-0.01, 5.48, 31.31], [1.54, 4.39, 28.63], [-1.54, 3.3, 28.62], [-0.0, 2.22, 25.93], [-0.0, 5.48, 25.93], [1.57, 4.34, 23.16], [-1.56, 3.34, 23.17], [0.08, 2.18, 20.63], [-0.13, 5.53, 20.62], [3.07, 6.56, 31.26], [3.07, 9.82, 31.31], [4.61, 8.74, 28.63], [1.53, 7.65, 28.62], [3.07, 6.56, 25.93], [3.07, 9.82, 25.93], [4.65, 8.69, 23.17], [1.49, 7.62, 23.28], [3.09, 6.43, 20.87], [3.13, 9.62, 20.47]], "largest_force_eV_per_A": 0.053}, "run_times": ["structure search with the learned potential PET-MAD and D3 (152 atoms): 221 s on 16 vCPUs (AMD EPYC).", "r²SCAN+rVV10 relaxation of a slab in our DFT code, 7 runs (72 to 152 atoms): 46 to 645 s each on 16 vCPUs (AMD EPYC).", "r²SCAN+rVV10 single point of a slab in our DFT code, 7 runs (72 to 152 atoms): 23 to 664 s each on 16 vCPUs (AMD EPYC, Intel Xeon)."]}